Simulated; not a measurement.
{"material": "amorphous Sb₄₁Ge₂₅Te₃₄", "family": "selector and phase-change alloys", "design": {"base": "Sb", "second": "Ge", "second_percent": 25, "third": "Te", "third_percent": 34, "fourth": null, "fourth_percent": 0}, "nominal_atomic_percent": {"Ge": 25.0, "Sb": 41.0, "Te": 34.0}, "method": "One cell of this glass, which learned potentials quenched from the melt and DFT then relaxed. One cell's values scatter about the glass's. The melts were cooled under a load, which was chosen to bring six trial glasses near their measured densities. So fast a quench leaves more disorder than a real glass has, and the composition may really crystallise or unmix. VASP then calculated the cells in r²SCAN+rVV10 at one k-point, without spin. A cell counts as relaxed if no force is over 0.15 eV/Å. A learned potential proposes how the ions follow a strain or a field, and directions in which it slides are pinned. That can leave one cell's modulus a fifth too high. The moduli are Voigt's averages, an upper bound. Neighbours are counted within 0.4 Å of the sum of their covalent radii but not across four-membered rings, and their means are over the atoms. The mean bond length averages each kind of bond's median. The formation energy is from the elements' crystals and molecules, whose runs had their own cutoff and k-meshes, with no correction. The electrons' responses are plain r²SCAN's. The spectrum is of independent electrons on a finer mesh, with the empty bands raised by HSE06's shift. Tauc's line is fitted where α is 100,000 to 400,000 per cm. The index is at 1550 nm, from that spectrum alone. The index leaves out the defects' absorption, below the Tauc gap or under 0.25 eV in r²SCAN. A nearly gapless cell's index can be a fifth from the others'.", "check_against_measurements": {"summary": "Against measurements on chalcogenide films and glasses, this method's mean error, and its root-mean-square error in a change, were: density 3% low and 4% (32 cases, and 1 with no value); Young's modulus 14% low and 20% (32 cases); index 7% high and 11% (18 cases); dielectric constant κ 4% high and 24% (8 cases, and 2 with no value); Tauc gap 22% low and 29% (27 cases). Over amorphous materials of all sorts, they were 1% high and 2% for 50 bond lengths, and 1% high and 13% for 53 coordination numbers. Between like materials the Tauc gap did no better than predicting no change. There were too few cases to judge dielectric constant κ. No formation energy or thermal conductivity was compared.", "properties": {"density": {"bar": "met", "least_change_taken_as_resolved": "10%"}, "Young's modulus": {"bar": "missed, with an error in a change of 20%, against a bar of 13% and 44% for predicting no change", "least_change_taken_as_resolved": "22%"}, "refractive index": {"bar": "missed, with an error in a change of 11%, against a bar of 3.5% and 22% for predicting no change", "least_change_taken_as_resolved": "13%"}, "mean bond length": {"bar": "missed, with an error in a change of 2.7% among films, against a bar of 2% and 22% for predicting no change", "least_change_taken_as_resolved": "4%"}, "mean coordination number": {"bar": "missed, with an error in a change of 13% (15% among films), against a bar of 10% and 69% for predicting no change", "least_change_taken_as_resolved": "17%"}}, "failed": {"Tauc gap, between like materials": "an error in a change of 29%, against a bar of 9% and 24% for predicting no change"}}, "atoms_in_the_cell": {"Ge": 26, "Sb": 42, "Te": 35}, "density_g_per_cm3": 5.96, "youngs_modulus_gpa": 32.573, "mean_coordination": 3.029, "mean_bond_length_angstrom": 2.802, "formation_energy_ev_per_atom": 0.085, "refractive_index": 5.8, "bulk_modulus_gpa": 26.125, "shear_modulus_gpa": 12.604, "hse06_gap_between_levels_at_gamma_ev": 0.262, "failures": ["It gave no response to a field. Its gap in r²SCAN is under 0.25 eV, which is too narrow for a finite field."], "structure_from_the_learned_potential": {"cubic_cell_side_angstrom": 14.701, "positions_angstrom": {"Ge": [[10.408, 14.505, 1.482], [8.302, 1.672, 3.975], [12.444, 0.699, 4.176], [5.852, 8.523, 6.362], [3.96, 2.843, 10.32], [5.387, 5.837, 1.91], [2.058, 12.21, 3.763], [12.031, 11.201, 0.309], [12.973, 7.434, 9.386], [8.1, 13.149, 9.385], [14.332, 11.771, 3.161], [10.749, 6.407, 9.828], [4.32, 1.671, 14.23], [6.191, 2.48, 2.723], [11.831, 8.236, 2.879], [11.651, 2.956, 11.545], [9.478, 9.956, 8.809], [8.214, 9.146, 0.936], [3.728, 13.724, 2.577], [3.71, 13.268, 9.522], [9.858, 0.24, 9.411], [14.248, 6.497, 7.464], [12.109, 14.154, 12.964], [5.542, 5.365, 7.972], [1.55, 7.623, 14.423], [1.571, 5.18, 8.382]], "Sb": [[8.349, 7.652, 9.621], [1.761, 2.806, 2.832], [13.684, 1.169, 8.132], [5.083, 2.771, 7.897], [2.83, 4.965, 4.865], [5.899, 13.538, 6.08], [13.146, 14.094, 1.931], [3.907, 12.735, 13.497], [9.791, 2.186, 0.4], [5.757, 6.389, 13.799], [0.47, 4.978, 14.149], [8.202, 7.869, 13.251], [0.041, 7.965, 11.335], [0.521, 2.974, 12.03], [13.953, 3.934, 1.896], [2.088, 0.37, 13.527], [13.865, 12.665, 7.202], [5.847, 11.773, 3.799], [10.825, 1.298, 7.182], [4.26, 9.452, 1.612], [10.804, 7.709, 5.383], [8.694, 11.919, 7.103], [9.137, 6.011, 3.665], [3.593, 10.089, 4.511], [3.627, 8.421, 9.777], [11.354, 13.52, 5.762], [13.421, 10.631, 11.347], [7.7, 6.569, 6.993], [0.902, 8.49, 6.134], [6.658, 10.132, 12.273], [3.38, 6.843, 7.279], [13.423, 3.661, 9.663], [8.016, 0.817, 13.145], [7.707, 9.907, 5.004], [12.48, 1.92, 13.893], [13.162, 6.944, 13.541], [2.332, 3.017, 6.959], [3.624, 11.961, 7.112], [2.388, 4.954, 10.97], [1.49, 0.193, 1.655], [12.474, 5.304, 5.779], [7.039, 7.912, 2.945]], "Te": [[10.146, 10.361, 2.244], [2.535, 7.255, 2.169], [10.769, 2.694, 3.586], [11.334, 9.551, 12.933], [13.323, 10.581, 5.297], [14.201, 12.679, 13.498], [8.697, 13.819, 3.376], [5.516, 6.129, 10.492], [5.722, 2.889, 12.369], [9.88, 13.062, 14.012], [6.155, 0.285, 0.808], [7.514, 4.322, 1.042], [14.235, 2.193, 5.406], [5.997, 14.194, 10.508], [13.956, 9.583, 1.633], [5.605, 4.699, 4.582], [10.604, 4.437, 8.148], [1.257, 10.009, 8.482], [9.143, 2.36, 10.777], [9.143, 11.392, 11.062], [2.279, 0.77, 10.108], [10.896, 5.415, 12.313], [14.259, 6.175, 3.581], [2.237, 11.258, 0.566], [1.514, 13.735, 5.963], [12.137, 9.839, 8.609], [12.128, 13.968, 10.339], [3.933, 8.469, 13.206], [4.348, 0.738, 4.581], [10.738, 6.396, 1.324], [2.663, 11.57, 11.24], [6.782, 11.27, 0.191], [5.71, 10.044, 8.6], [7.937, 1.77, 6.541], [3.514, 3.836, 0.793]]}}, "structure_relaxed_by_dft": {"cubic_cell_side_angstrom": 14.729, "positions_angstrom": {"Ge": [[10.557, 14.419, 1.488], [8.332, 1.761, 3.789], [12.607, 0.836, 3.962], [6.209, 8.732, 6.457], [3.955, 2.791, 10.346], [5.671, 6.018, 1.85], [2.096, 12.122, 3.848], [12.006, 11.182, 0.284], [13.035, 7.248, 9.534], [7.776, 13.07, 8.973], [14.389, 11.7, 3.277], [10.773, 6.278, 9.979], [4.352, 1.7, 14.161], [6.214, 2.516, 2.513], [11.808, 8.219, 2.912], [11.603, 2.686, 11.47], [9.558, 9.846, 9.089], [8.161, 9.218, 1.073], [3.833, 13.594, 2.607], [3.61, 13.35, 9.709], [9.696, 0.076, 9.191], [14.199, 6.397, 7.477], [12.087, 14.063, 12.907], [5.639, 5.358, 7.93], [1.58, 8.425, 14.488], [1.656, 5.264, 8.327]], "Sb": [[8.392, 7.553, 9.917], [1.931, 2.807, 2.702], [13.622, 1.167, 8.13], [5.074, 2.707, 7.889], [2.697, 5.08, 4.826], [5.815, 13.814, 6.33], [13.469, 14.068, 1.836], [3.969, 12.808, 13.395], [9.857, 2.046, 0.333], [5.664, 6.499, 13.797], [0.523, 5.037, 14.185], [8.177, 7.927, 13.399], [0.006, 7.702, 11.576], [0.423, 3.011, 12.062], [14.049, 3.785, 1.771], [2.143, 0.394, 13.379], [13.805, 12.749, 7.213], [6.004, 11.872, 4.202], [10.818, 1.27, 7.069], [4.27, 9.549, 2.01], [10.821, 7.725, 5.419], [9.531, 11.738, 7.25], [9.024, 6.063, 3.825], [3.679, 10.079, 4.813], [3.605, 8.498, 9.662], [11.455, 13.649, 5.521], [13.525, 10.466, 11.434], [7.91, 6.653, 7.192], [0.632, 8.524, 6.153], [6.693, 10.275, 12.357], [3.524, 6.871, 7.15], [13.36, 3.654, 9.612], [7.928, 0.791, 13.011], [8.157, 10.222, 5.271], [12.531, 1.778, 13.919], [12.997, 6.754, 13.669], [2.378, 3.077, 6.897], [3.587, 12.158, 7.278], [2.347, 4.956, 10.965], [1.669, 0.209, 1.517], [12.43, 5.201, 5.725], [6.945, 8.049, 3.145]], "Te": [[10.168, 10.41, 2.286], [2.586, 7.277, 2.005], [10.837, 2.766, 3.27], [11.289, 9.594, 12.935], [13.222, 10.553, 5.445], [14.211, 12.638, 13.515], [8.759, 13.884, 3.441], [5.464, 6.126, 10.442], [5.878, 2.922, 12.38], [9.883, 13.019, 14.034], [6.124, 0.271, 0.767], [7.644, 4.387, 0.996], [14.315, 2.256, 5.402], [5.751, 13.855, 11.152], [13.935, 9.506, 1.746], [5.457, 4.732, 4.421], [10.519, 4.452, 8.163], [1.176, 9.902, 8.532], [9.009, 2.238, 10.592], [9.004, 11.613, 11.013], [2.129, 0.822, 9.944], [10.85, 5.159, 12.409], [14.093, 6.094, 3.421], [2.138, 11.091, 0.631], [1.42, 13.745, 5.925], [12.216, 9.659, 8.823], [12.039, 13.982, 10.241], [3.943, 8.599, 13.064], [4.342, 0.774, 4.489], [10.491, 6.455, 1.406], [2.483, 11.57, 11.311], [6.791, 11.349, 0.255], [5.708, 10.236, 8.672], [8.038, 2.349, 6.274], [3.625, 3.887, 0.67]]}}, "run_times": ["melt and quench on a learned NEP in LAMMPS, and an anneal on PET-MAD-S 1.6, 6 runs (97 to 103 atoms): 850 to 999 s each on 4 vCPUs (AMD EPYC).", "r²SCAN+rVV10 relaxation in VASP, 6 runs (97 to 103 atoms): 575 to 1,003 s each on 16 vCPUs (AMD EPYC, Intel Xeon).", "a step, with no result, 4 runs: 95 to 164 s each on 16 vCPUs (AMD EPYC, Intel Xeon).", "r²SCAN+rVV10 elastic constants in VASP, 6 runs (97 to 103 atoms): 810 to 1,834 s each on 16 vCPUs (AMD EPYC).", "HSE06 levels in VASP, 4 runs (97 to 103 atoms): 153 to 224 s each on 16 vCPUs (AMD EPYC).", "r²SCAN optical spectrum in VASP, 4 runs (97 to 103 atoms): 464 to 549 s each on 16 vCPUs (AMD EPYC, Intel Xeon)."]}